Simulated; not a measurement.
{"material": "Im-3m Fe(110) on Fm-3m CoSi₂(111)", "family": "joints between two conductors", "design": {"substrate": "CoSi2", "film": "Fe", "fit": 1}, "method": "One abrupt interface between two stoichiometric slabs in vacuum, at 0 K, with the film strained to the substrate. Indices are on the axes of each space group's standard setting. Each crystal was relaxed beforehand in r²SCAN+rVV10 in VASP. The learned potential PET-MAD ranked its faces and endings, and with D3 chose the arrangement, and but for magnetic metals and some other magnets set the film's thinning and inner displacements and each slab's far face, which DFT holds as they are. r²SCAN+rVV10 in our DFT code (PAW, 480 eV, dipole correction) relaxed up to 6 Å on each side of the interface, and the same atoms of each slab alone, for up to three pairs of endings. The values are those of the pair with the highest work of separation less the cost of its two cuts, which is the potential's less what the bare slabs gain in DFT.", "check_against_measurements": {"summary": "The works were compared with published values for 30 pairs. The 6 pairs of solid elements, whose values rest on estimated surface energies, were 0.27 J/m² off (root mean square), but the 24 of a metal on a carbide, nitride or boride, mostly measured as liquid drops and then raised by 28% (the median by which the solid metals' calculated surface energies exceed their liquids' measured surface tensions), were 1.3 J/m² too high on average, and their differences hardly beat predicting none (1.15 against 1.26 J/m²). The work functions of 41 faces, nearly all of elements, were 0.31 eV off, and 0.11 eV too low on average. Works between other compounds, and the distance, are unchecked. About a fifth of the library was added after this comparison: most of its magnets, ordered alloys and semimetals, every crystal of over 24 atoms, and those with Pr, Nd or a noble gas.", "properties": {"work of separation": {"bar": "missed, with an error in a change of 1.18 J/m², against a bar of 0.45 and 1.44 for predicting no change", "least_change_taken_as_resolved": "1.45 J/m²"}, "contact potential": {"bar": "missed, with an error in a change of 0.41 eV, against a bar of 0.30 and 0.82 for predicting no change", "least_change_taken_as_resolved": "0.45 eV"}}}, "warnings": ["Nothing tests how far the two crystals would react in time, or whether this interface could be grown. Other faces, endings or oxygen contents can give very different values."], "substrate": {"formula": "CoSi2", "space_group": "Fm-3m", "lattice_lengths_A": [5.308, 5.308, 5.308], "face": "(111)", "cells_in_the_ending": 1, "outer_planes_before_relaxing": "Si, Co at 0.8 Å, Si at 1.5 Å", "on_the_relaxed_bare_face": "each element's outermost atom lies at a depth of 0.0 Å for Si and 0.6 Å for Co", "bare_work_function_eV": 5.23}, "film": {"formula": "Fe", "space_group": "Im-3m", "lattice_lengths_A": [2.855, 2.855, 2.855], "face": "(110)", "cells_in_the_ending": 1, "outer_planes_before_relaxing": "Fe, Fe at 2.0 Å", "note": "The lattice lengths are the unstrained crystal's, and the bare levels the strained film's.", "bare_work_function_eV": 4.77}, "fit": "12 cells of Fe(110) on 6 of CoSi₂(111), with [1-1-1] along [10-1], in 73.2 Å² and 144 atoms; the film is strained by +4.9% and +0.9% in the plane and −3.2% along its normal", "values": {"work_of_separation_J_per_m2": 3.91, "shortest_distance_across_A": 2.22, "contact_potential_eV": -0.46}, "standard_errors": {}, "definitions": {"work_of_separation_J_per_m2": "The energy to part the interface into two relaxed slabs, with the film still strained.", "shortest_distance_across_A": "The shortest distance between an atom of the substrate and one of the film.", "contact_potential_eV": "The film's work function less the substrate's, on the bare faces that join."}, "search": ["the learned potential PET-MAD, with D3's dispersion, relaxed 32 placings, and has a work of separation of 4.57 J/m² for this one", "CoSi₂ ends, before relaxing and in one cell of its face, in Si, Co at 0.8 Å, Si at 1.5 Å", "the potential has no spin, and was given Cr in place of Fe", "in the search, ferromagnetic Fe kept its bulk's structure throughout"], "other_endings": [], "bonding": "shortest distance across 2.22 Å (Fe–Si, the film's atom first); contacts within 1.17 times their covalent radii and 0.7 Å of both atoms' shortest: Fe–Si 24.6 per nm² at 2.22–2.78 Å, Fe–Co 13.7 per nm² at 2.53–2.93 Å", "structure": {"cell_A": [[-7.507, 0.0, 0.0], [1.877, -9.751, 0.0], [0.0, 0.0, 35.84]], "symbols": "Si Co Si Si Co Si Si Co Si Si Co Si Si Co Si Si Co Si Si Co Si Si Co Si Si Co Si Si Co Si Si Co Si Si Co Si Si Co Si Si Co Si Si Co Si Si Co Si Si Co Si Si Co Si Si Co Si Si Co Si Si Co Si Si Co Si Si Co Si Si Co Si Fe Fe Fe Fe Fe Fe Fe Fe Fe Fe Fe Fe Fe Fe Fe Fe Fe Fe Fe Fe Fe Fe Fe Fe Fe Fe Fe Fe Fe Fe Fe Fe Fe Fe Fe Fe Fe Fe Fe Fe Fe Fe Fe Fe Fe Fe Fe Fe Fe Fe Fe Fe Fe Fe Fe Fe Fe Fe Fe Fe Fe Fe Fe Fe Fe Fe Fe Fe Fe Fe Fe Fe", "substrate_atoms": 72, "positions_from_the_learned_potential_A": [[-3.76, -4.33, 6.83], [-3.76, -6.5, 7.45], [-1.88, -5.42, 8.23], [-3.76, -6.5, 9.75], [-1.88, -5.42, 10.52], [-3.76, -4.33, 11.29], [-1.89, -5.39, 12.82], [-3.79, -4.34, 13.63], [-3.77, -6.48, 14.4], [-3.81, -4.32, 15.89], [-3.8, -6.42, 16.9], [-1.75, -5.58, 17.23], [-5.64, -1.08, 6.83], [-5.63, -3.25, 7.45], [-3.76, -2.17, 8.23], [-5.63, -3.25, 9.75], [-3.76, -2.17, 10.52], [-5.63, -1.08, 11.29], [-3.76, -2.18, 12.81], [-5.65, -1.12, 13.59], [-5.64, -3.26, 14.42], [-5.69, -1.12, 15.85], [-5.67, -3.24, 16.91], [-3.63, -2.05, 17.17], [-0.01, -4.33, 6.83], [-0.0, -6.5, 7.45], [-5.63, -5.42, 8.23], [-0.0, -6.5, 9.75], [-5.64, -5.42, 10.52], [-0.0, -4.33, 11.29], [-5.63, -5.42, 12.81], [0.02, -4.34, 13.61], [0.0, -6.52, 14.32], [0.0, -4.34, 15.85], [0.02, -6.63, 16.64], [-5.78, -5.47, 17.2], [-1.88, -1.08, 6.83], [-1.88, -3.25, 7.45], [-0.0, -2.17, 8.23], [-1.88, -3.25, 9.75], [-0.01, -2.17, 10.52], [-1.88, -1.08, 11.29], [-0.0, -2.19, 12.81], [-1.86, -1.09, 13.56], [-1.88, -3.26, 14.33], [-1.86, -1.07, 15.77], [-1.89, -3.36, 16.63], [-0.16, -2.08, 17.27], [-1.88, -7.58, 6.83], [-3.76, -0.0, 7.45], [-0.0, -8.67, 8.23], [-1.88, -9.75, 9.75], [-0.01, -8.67, 10.52], [-1.88, -7.58, 11.29], [0.0, -8.65, 12.82], [-1.91, -7.55, 13.58], [-3.76, -0.0, 14.22], [-1.91, -7.59, 15.81], [-3.8, -0.0, 16.43], [-0.08, -8.77, 17.33], [-5.64, -7.58, 6.83], [-0.0, -0.0, 7.45], [-3.76, -8.67, 8.23], [1.87, -9.75, 9.75], [-3.76, -8.67, 10.52], [-5.63, -7.58, 11.29], [-3.76, -8.69, 12.81], [-5.6, -7.58, 13.6], [-5.62, -9.75, 14.33], [-5.59, -7.6, 15.84], [-5.62, -9.71, 16.67], [-3.71, -8.64, 17.22], [-1.61, -6.19, 29.01], [-2.47, -4.97, 27.05], [-1.61, -6.19, 25.1], [-2.47, -4.97, 23.14], [-1.61, -6.19, 21.19], [-2.47, -4.97, 19.23], [-2.4, -8.63, 29.01], [-3.26, -7.41, 27.05], [-2.4, -8.63, 25.1], [-3.26, -7.41, 23.14], [-2.4, -8.63, 21.19], [-3.26, -7.41, 19.23], [0.89, -6.19, 29.01], [0.03, -4.97, 27.05], [0.89, -6.19, 25.1], [0.03, -4.97, 23.14], [0.89, -6.19, 21.19], [0.03, -4.97, 19.23], [0.11, -8.63, 29.01], [-0.75, -7.41, 27.05], [0.11, -8.63, 25.1], [-0.75, -7.41, 23.14], [0.11, -8.63, 21.19], [-0.75, -7.41, 19.23], [-2.55, -1.31, 29.01], [-3.41, -0.09, 27.05], [-2.55, -1.31, 25.1], [-3.41, -0.09, 23.14], [-2.55, -1.31, 21.19], [-3.41, -0.09, 19.23], [-3.34, -3.75, 29.01], [-4.2, -2.53, 27.05], [-3.34, -3.75, 25.1], [-4.2, -2.53, 23.14], [-3.34, -3.75, 21.19], [-4.2, -2.53, 19.23], [-4.12, -6.19, 29.01], [-4.98, -4.97, 27.05], [-4.12, -6.19, 25.1], [-4.98, -4.97, 23.14], [-4.12, -6.19, 21.19], [-4.98, -4.97, 19.23], [-4.9, -8.63, 29.01], [-5.76, -7.41, 27.05], [-4.9, -8.63, 25.1], [-5.76, -7.41, 23.14], [-4.9, -8.63, 21.19], [-5.76, -7.41, 19.23], [-0.05, -1.31, 29.01], [-0.91, -0.09, 27.05], [-0.05, -1.31, 25.1], [-0.91, -0.09, 23.14], [-0.05, -1.31, 21.19], [-0.91, -0.09, 19.23], [-0.83, -3.75, 29.01], [-1.69, -2.53, 27.05], [-0.83, -3.75, 25.1], [-1.69, -2.53, 23.14], [-0.83, -3.75, 21.19], [-1.69, -2.53, 19.23], [-5.06, -1.31, 29.01], [-5.92, -0.09, 27.05], [-5.06, -1.31, 25.1], [-5.92, -0.09, 23.14], [-5.06, -1.31, 21.19], [-5.92, -0.09, 19.23], [-5.84, -3.75, 29.01], [-6.7, -2.53, 27.05], [-5.84, -3.75, 25.1], [-6.7, -2.53, 23.14], [-5.84, -3.75, 21.19], [-6.7, -2.53, 19.23]], "relaxed_positions_A": [[-3.76, -4.33, 6.83], [-3.76, -6.5, 7.45], [-1.88, -5.42, 8.23], [-3.76, -6.5, 9.75], [-1.88, -5.42, 10.52], [-3.76, -4.33, 11.29], [-1.88, -5.38, 12.83], [-3.76, -4.3, 13.63], [-3.75, -6.46, 14.38], [-3.76, -4.29, 15.9], [-3.77, -6.42, 16.77], [-1.79, -5.53, 17.28], [-5.64, -1.08, 6.83], [-5.63, -3.25, 7.45], [-3.76, -2.17, 8.23], [-5.63, -3.25, 9.75], [-3.76, -2.17, 10.52], [-5.63, -1.08, 11.29], [-3.75, -2.15, 12.82], [-5.64, -1.09, 13.61], [-5.63, -3.23, 14.42], [-5.65, -1.09, 15.88], [-5.64, -3.22, 16.9], [-3.67, -2.08, 17.27], [-0.01, -4.33, 6.83], [-0.0, -6.5, 7.45], [-5.63, -5.42, 8.23], [-0.0, -6.5, 9.75], [-5.64, -5.42, 10.52], [-0.0, -4.33, 11.29], [-5.62, -5.4, 12.83], [0.02, -4.32, 13.61], [0.01, -6.49, 14.34], [0.01, -4.32, 15.87], [0.03, -6.56, 16.66], [-5.7, -5.43, 17.2], [-1.88, -1.08, 6.83], [-1.88, -3.25, 7.45], [-0.0, -2.17, 8.23], [-1.88, -3.25, 9.75], [-0.01, -2.17, 10.52], [-1.88, -1.08, 11.29], [0.0, -2.16, 12.82], [-1.87, -1.07, 13.6], [-1.86, -3.24, 14.36], [-1.86, -1.07, 15.85], [-1.84, -3.3, 16.71], [-0.07, -2.05, 17.35], [-1.88, -7.58, 6.83], [-3.76, -0.0, 7.45], [-0.0, -8.67, 8.23], [-1.88, -9.75, 9.75], [-0.01, -8.67, 10.52], [-1.88, -7.58, 11.29], [0.0, -8.65, 12.83], [-1.89, -7.55, 13.58], [-3.75, 0.02, 14.3], [-1.89, -7.56, 15.83], [-3.78, 0.03, 16.58], [-0.03, -8.72, 17.33], [-5.64, -7.58, 6.83], [-0.0, -0.0, 7.45], [-3.76, -8.67, 8.23], [1.87, -9.75, 9.75], [-3.76, -8.67, 10.52], [-5.63, -7.58, 11.29], [-3.75, -8.67, 12.82], [-5.61, -7.57, 13.58], [-5.62, -9.73, 14.35], [-5.6, -7.57, 15.83], [-5.61, -9.69, 16.7], [-3.73, -8.6, 17.22], [-1.61, -6.18, 28.98], [-2.47, -4.96, 27.03], [-1.61, -6.18, 25.07], [-2.46, -4.98, 23.14], [-1.6, -6.18, 21.14], [-2.55, -4.85, 19.29], [-2.4, -8.62, 28.98], [-3.26, -7.4, 27.03], [-2.4, -8.62, 25.07], [-3.25, -7.41, 23.11], [-2.39, -8.62, 21.11], [-3.27, -7.33, 19.19], [0.89, -6.18, 28.98], [0.03, -4.96, 27.03], [0.89, -6.18, 25.07], [0.03, -4.98, 23.11], [0.89, -6.2, 21.08], [0.03, -4.94, 18.99], [0.11, -8.62, 28.98], [-0.75, -7.4, 27.03], [0.11, -8.62, 25.07], [-0.74, -7.41, 23.09], [0.11, -8.62, 21.09], [-0.76, -7.32, 19.14], [-2.55, -1.31, 28.98], [-3.41, -0.09, 27.03], [-2.55, -1.31, 25.07], [-3.42, -0.08, 23.11], [-2.55, -1.3, 21.15], [-3.4, -0.15, 19.08], [-3.33, -3.75, 28.98], [-4.19, -2.53, 27.03], [-3.33, -3.75, 25.07], [-4.2, -2.52, 23.15], [-3.33, -3.74, 21.24], [-4.23, -2.59, 19.36], [-4.12, -6.18, 28.98], [-4.98, -4.96, 27.03], [-4.12, -6.18, 25.07], [-4.97, -4.99, 23.14], [-4.12, -6.2, 21.16], [-4.96, -4.92, 19.28], [-4.9, -8.62, 28.98], [-5.76, -7.4, 27.03], [-4.9, -8.62, 25.07], [-5.76, -7.41, 23.09], [-4.91, -8.61, 21.08], [-5.74, -7.42, 18.87], [-0.05, -1.31, 28.98], [-0.91, -0.09, 27.03], [-0.05, -1.31, 25.07], [-0.92, -0.07, 23.1], [-0.06, -1.31, 21.16], [-0.86, -0.17, 19.15], [-0.83, -3.75, 28.98], [-1.69, -2.53, 27.03], [-0.83, -3.75, 25.07], [-1.69, -2.52, 23.13], [-0.83, -3.77, 21.14], [-1.77, -2.53, 19.14], [-5.05, -1.31, 28.98], [-5.91, -0.09, 27.03], [-5.05, -1.31, 25.07], [-5.93, -0.07, 23.12], [-5.07, -1.27, 21.2], [-5.88, -0.17, 19.14], [-5.84, -3.75, 28.98], [-6.7, -2.53, 27.03], [-5.84, -3.75, 25.07], [-6.71, -2.52, 23.13], [-5.85, -3.77, 21.23], [-6.65, -2.61, 19.34]], "largest_force_eV_per_A": 0.076}, "run_times": ["structure search with the learned potential PET-MAD and D3 (144 atoms): 208 s on 16 vCPUs (AMD EPYC).", "r²SCAN+rVV10 relaxation of a slab in our DFT code, 3 runs (72 to 144 atoms): 47 to 1,251 s each on 16 vCPUs (AMD EPYC).", "r²SCAN+rVV10 single point of a slab in our DFT code (144 atoms): 358 s on 60 vCPUs (AMD EPYC).", "r²SCAN+rVV10 single point of a slab in our DFT code, 2 runs (72 atoms): 23 to 79 s each on 16 vCPUs (AMD EPYC).", "r²SCAN+rVV10 single point of a slab in our DFT code, with no result as it stopped with an error, 2 runs: 532 to 705 s each on 16 vCPUs (Intel Xeon)."]}